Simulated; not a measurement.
{"material": "amorphous SiO₂/largely crystalline HfO₂ with an oxide layer of 75% Al and 25% Li", "family": "dipole layers between amorphous silica and largely crystalline hafnia", "design": {"dopant": "Al", "codopant": "Li", "share": 25}, "added_cations_1e14_per_cm2": {"Al": 5.44, "Li": 1.81}, "method": "Learned potentials made this structure. NEP89 quenched the two films, and PET-MAD relaxed them, and then, with every mass set to 25 u, melted the middle of the stack at 5000 K, held it at 3200 K for 4.5 ps, cooled it to 1400 K in 9 ps and then to 100 K, and relaxed it. r²SCAN at 500 eV (PAW, Γ point, dipole correction) then relaxed it for up to 12 steps, towards 0.12 eV/Å. Atoms tagged 0 stayed where the potentials put them, and those tagged 2 moved as one body. The undoped stacks' and crystalline oxides' values were calculated beforehand in the DFT code, with the same PAW files. A threshold shift is the vacuum step of a blank, which is the same stack with a layer of HfO₂, less this stack's.", "check_against_measurements": "This method missed its check: for six elements, differences between mean shifts were 0.32 V off, where 0.25 was allowed and predicting no change gives 0.44. That supports a large change's direction, and not its size. The other quantities are unchecked. Measured with Al alone, in other stacks: +40 mV for each 10¹⁴/cm² (Suarez-Segovia et al., IEEE Electron Device Letters), and +0.12 V for 0.56 nm of its oxide (Zheng et al., IEEE Transactions on Electron Devices, 2022). No measured shift was compared for Li.", "limits": "There is no silicon channel, gate metal or fixed charge, and the layer was put at the interface by hand. The potentials have no explicit long-range electrostatics. PET-MAD's energies favour large dipoles more than r²SCAN's do, so it probably exaggerates differences between layers. The slab's free faces can set its gap. The melt's height is fixed by an assumed volume for each oxide, which the added thickness mostly repeats.", "note": "This is one small glass. Its step scatters from glass to glass by 0.6 to 1.2 V, depending on the layer, so only the mean of many is a prediction. A state's shares are as the DFT code divides it among the atoms, and another division would give other shares.", "zero_of_the_shifts": "The blank only adds HfO₂ to HfO₂, which should shift nothing, yet its vacuum step lies 0.26 ± 0.05 V from that of the stack with no layer, for an unknown cause. So the zero of these shifts is unsure by about that much, and those from the blank were mostly more negative than the measured ones.", "threshold_shift_of_all_cells_V": {"mean": -0.305, "standard_error": 0.081, "cells": 128, "mean_from_the_stack_with_no_layer": -0.041}, "r2SCAN": {"vacuum_step_hafnia_less_silica_eV": -1.88, "slab_gap_eV": 3.753, "highest_filled_state_shares": {"O": 0.95, "Si": 0.04, "Hf": 0.0, "Al": 0.01, "Li": 0.0}, "lowest_empty_state_shares": {"O": 0.4, "Si": 0.0, "Hf": 0.6, "Al": 0.0, "Li": 0.0}, "threshold_shift_V": 0.36, "largest_force_left_eV_per_angstrom": 0.108, "dopants": {"Al": {"effective_coordination_number": 4.14, "oxygen_bond_angstrom": 1.795, "share_of_its_oxygens_on_Si": 0.3, "share_of_its_oxygens_on_Hf": 0.6}, "Li": {"effective_coordination_number": 3.21, "oxygen_bond_angstrom": 1.982, "share_of_its_oxygens_on_Si": 0.57, "share_of_its_oxygens_on_Hf": 0.29}}, "Si_O_Si_bridges": 44, "oxygens_on_one_Si": 8, "O_O_bonds": 0}, "structure_from_the_learned_potentials": {"cell_angstrom": [10.5, 10.5, 28.0], "elements": "O Si O Si O O O Si O O Si Si O O Si Si O Si O Si O O O O O O Si O O Si Si O Si O O O O O O O O O Si O Si Si Si Si O O O O O O O O Si Si O O O O Si Si O O Si O O O O Si O O Hf O Hf O O O O O O O Hf Hf O Hf O O O O O O O O O O O Hf O Hf O O O Hf Hf O Hf O Hf O O O O Hf O O O O O Hf Hf Hf O Hf O Hf O O O O O Hf Hf O Hf Hf Hf O Hf O Hf O O O O Al O O O Al Al Al O Li O Al Al Li O O", "tags": "100110101110011100010110001110011100100000011001011110001000101100111110121121111111111222122111222222212111222122212121222111112221211222211122111111111111111111", "positions_angstrom": [[6.102, 1.333, 12.282], [8.084, 5.656, 6.436], [2.458, 1.23, 7.632], [0.658, 1.434, 11.827], [4.033, 6.031, 9.735], [4.621, 7.228, 5.341], [2.499, 2.999, 9.688], [8.967, 0.831, 7.02], [3.896, 7.084, 12.156], [5.394, 8.191, 10.3], [2.919, 3.327, 11.21], [7.81, 8.662, 6.637], [7.625, 8.585, 8.27], [8.384, 7.06, 10.298], [3.064, 6.285, 11.018], [6.448, 9.066, 9.386], [8.011, 5.58, 8.064], [2.859, 3.557, 5.603], [8.404, 7.239, 6.109], [8.603, 8.504, 11.038], [5.014, 1.647, 7.079], [8.822, 8.264, 12.567], [9.865, 2.409, 11.644], [6.356, 9.006, 6.005], [0.539, 3.223, 7.8], [4.599, 8.04, 7.804], [5.99, 2.508, 11.162], [9.303, 4.57, 10.15], [7.391, 9.541, 10.621], [5.016, 5.669, 5.755], [3.93, 6.607, 8.23], [4.529, 9.672, 12.38], [1.227, 7.397, 9.042], [2.542, 4.857, 11.553], [9.648, 1.973, 6.072], [4.716, 5.544, 7.333], [0.988, 0.774, 10.372], [10.43, 6.488, 8.788], [6.643, 5.344, 5.671], [5.637, 10.237, 8.594], [2.336, 6.854, 7.988], [2.965, 3.714, 7.214], [6.07, 1.26, 8.226], [7.361, 3.331, 11.331], [5.105, 8.194, 11.937], [10.417, 3.417, 6.282], [4.815, 8.59, 6.275], [10.245, 10.455, 14.459], [9.85, 0.458, 8.315], [9.838, 9.389, 10.574], [6.564, 10.148, 14.104], [2.015, 2.35, 12.199], [1.788, 7.156, 10.55], [3.967, 4.629, 5.008], [7.546, 1.38, 7.578], [0.984, 8.976, 8.88], [5.297, 0.287, 13.278], [3.644, 0.997, 6.49], [3.87, 9.921, 6.06], [9.304, 4.615, 6.051], [4.522, 3.185, 11.473], [1.226, 3.705, 5.299], [9.004, 5.927, 9.325], [8.931, 3.756, 11.501], [8.76, 9.914, 6.232], [3.258, 1.998, 5.243], [0.154, 10.198, 9.486], [8.475, 7.844, 19.392], [5.928, 2.1, 9.592], [9.205, 4.644, 12.808], [0.408, 0.299, 12.967], [2.073, 2.758, 8.167], [9.951, 7.62, 17.256], [3.195, 9.131, 21.17], [8.392, 3.955, 17.61], [1.591, 5.174, 19.129], [1.442, 8.016, 21.456], [1.411, 7.719, 19.235], [6.732, 2.666, 17.464], [10.287, 4.874, 17.455], [10.268, 9.864, 18.032], [1.294, 3.176, 15.535], [4.892, 2.625, 19.313], [8.769, 4.02, 15.475], [3.345, 1.053, 18.815], [5.018, 3.796, 17.59], [2.298, 10.21, 18.018], [10.193, 0.103, 22.559], [8.442, 4.201, 22.985], [4.941, 4.2, 22.992], [3.093, 7.637, 17.137], [8.444, 1.395, 22.934], [1.445, 9.455, 22.982], [8.364, 5.343, 19.05], [5.053, 6.448, 15.293], [3.339, 4.662, 14.23], [10.192, 9.131, 21.169], [8.441, 9.453, 22.984], [4.942, 6.644, 22.935], [3.194, 5.351, 22.561], [10.19, 1.354, 20.974], [3.195, 0.1, 22.561], [1.44, 6.645, 22.927], [6.737, 5.281, 17.074], [1.439, 1.396, 22.931], [9.993, 1.128, 18.831], [3.223, 6.563, 18.862], [7.111, 7.906, 17.256], [6.693, 0.101, 22.561], [3.195, 3.881, 21.17], [8.441, 2.765, 21.459], [8.483, 2.521, 19.324], [6.689, 3.882, 21.171], [3.194, 1.354, 20.979], [4.943, 9.452, 22.988], [2.949, 6.365, 15.543], [6.687, 6.605, 20.979], [3.028, 5.005, 17.05], [6.69, 9.132, 21.169], [1.368, 2.282, 19.187], [10.192, 6.603, 20.974], [8.441, 8.016, 21.458], [6.691, 5.35, 22.563], [1.267, 8.827, 16.996], [6.571, 4.638, 13.625], [10.267, 6.378, 18.87], [7.973, 6.792, 14.796], [6.644, 6.642, 18.886], [1.445, 4.203, 22.984], [3.194, 6.604, 20.977], [4.946, 1.395, 22.937], [4.942, 5.327, 18.866], [8.444, 6.642, 22.928], [3.256, 2.695, 15.013], [1.434, 3.731, 17.704], [10.194, 3.879, 21.169], [4.943, 8.014, 21.46], [1.444, 2.765, 21.457], [10.194, 5.351, 22.558], [0.956, 10.143, 15.487], [6.606, 1.227, 18.898], [5.052, 0.122, 18.573], [4.942, 2.764, 21.461], [6.691, 1.356, 20.977], [10.001, 2.399, 17.25], [4.942, 7.734, 19.382], [6.284, 7.808, 12.917], [8.686, 8.849, 17.916], [9.09, 9.339, 14.766], [8.066, 0.004, 18.443], [4.202, 1.181, 14.135], [5.12, 4.863, 14.394], [7.649, 8.597, 13.791], [6.685, 6.738, 15.99], [9.466, 1.396, 14.689], [7.675, 1.215, 14.054], [1.308, 7.323, 15.327], [8.148, 5.08, 14.102], [10.063, 2.801, 15.47], [9.84, 7.496, 15.212], [3.293, 2.431, 17.186], [5.01, 3.501, 15.571]]}, "structure_after_r2SCAN": {"cell_angstrom": [10.5, 10.5, 28.0], "elements": "O Si O Si O O O Si O O Si Si O O Si Si O Si O Si O O O O O O Si O O Si Si O Si O O O O O O O O O Si O Si Si Si Si O O O O O O O O Si Si O O O O Si Si O O Si O O O O Si O O Hf O Hf O O O O O O O Hf Hf O Hf O O O O O O O O O O O Hf O Hf O O O Hf Hf O Hf O Hf O O O O Hf O O O O O Hf Hf Hf O Hf O Hf O O O O O Hf Hf O Hf Hf Hf O Hf O Hf O O O O Al O O O Al Al Al O Li O Al Al Li O O", "tags": "100110101110011100010110001110011100100000011001011110001000101100111110121121111111111222122111222222212111222122212121222111112221211222211122111111111111111111", "positions_angstrom": [[6.025, 1.348, 12.286], [8.084, 5.656, 6.436], [2.458, 1.23, 7.632], [0.638, 1.484, 11.806], [4.04, 6.046, 9.74], [4.621, 7.228, 5.341], [2.49, 2.99, 9.686], [8.967, 0.831, 7.02], [3.864, 7.104, 12.155], [5.353, 8.246, 10.298], [2.906, 3.35, 11.194], [7.81, 8.662, 6.637], [7.625, 8.585, 8.27], [8.378, 7.072, 10.302], [3.052, 6.302, 11.006], [6.446, 9.072, 9.384], [8.011, 5.58, 8.064], [2.859, 3.557, 5.603], [8.404, 7.239, 6.109], [8.597, 8.515, 11.04], [5.014, 1.647, 7.079], [8.786, 8.297, 12.578], [9.876, 2.489, 11.635], [6.356, 9.006, 6.005], [0.539, 3.223, 7.8], [4.599, 8.04, 7.804], [5.961, 2.519, 11.158], [9.265, 4.583, 10.143], [7.387, 9.552, 10.616], [5.016, 5.669, 5.755], [3.93, 6.607, 8.23], [4.425, 9.705, 12.393], [1.225, 7.399, 9.035], [2.508, 4.874, 11.516], [9.648, 1.973, 6.072], [4.716, 5.544, 7.333], [0.97, 0.798, 10.369], [10.43, 6.488, 8.788], [6.643, 5.344, 5.671], [5.637, 10.237, 8.594], [2.336, 6.854, 7.988], [2.965, 3.714, 7.214], [6.07, 1.26, 8.226], [7.343, 3.312, 11.366], [5.041, 8.249, 11.922], [10.417, 3.417, 6.282], [4.815, 8.59, 6.275], [10.131, 10.602, 14.418], [9.85, 0.458, 8.315], [9.83, 9.398, 10.57], [6.438, 10.2, 14.121], [2.006, 2.384, 12.201], [1.783, 7.176, 10.543], [3.967, 4.629, 5.008], [7.546, 1.38, 7.578], [0.984, 8.976, 8.88], [5.174, 0.339, 13.292], [3.644, 0.997, 6.49], [3.87, 9.921, 6.06], [9.304, 4.615, 6.051], [4.504, 3.224, 11.454], [1.226, 3.705, 5.299], [8.996, 5.944, 9.321], [8.896, 3.797, 11.503], [8.76, 9.914, 6.232], [3.258, 1.998, 5.243], [0.155, 10.201, 9.484], [8.263, 8.045, 19.296], [5.923, 2.101, 9.594], [9.107, 4.716, 12.801], [0.349, 0.368, 12.944], [2.073, 2.758, 8.167], [9.756, 7.786, 17.171], [2.986, 9.325, 21.073], [8.189, 4.125, 17.519], [1.39, 5.362, 19.036], [1.234, 8.211, 21.358], [1.211, 7.91, 19.136], [6.528, 2.844, 17.368], [10.085, 5.043, 17.374], [10.062, 10.03, 17.97], [1.118, 3.337, 15.437], [4.695, 2.83, 19.222], [8.578, 4.16, 15.406], [3.146, 1.252, 18.722], [4.818, 3.98, 17.488], [2.084, 10.404, 17.977], [9.985, 0.298, 22.461], [8.233, 4.395, 22.887], [4.732, 4.395, 22.895], [2.914, 7.814, 17.048], [8.236, 1.589, 22.836], [1.236, 9.649, 22.885], [8.16, 5.529, 18.956], [4.878, 6.609, 15.216], [3.156, 4.815, 14.164], [9.984, 9.325, 21.072], [8.233, 9.647, 22.887], [4.734, 6.838, 22.838], [2.986, 5.545, 22.463], [9.981, 1.548, 20.876], [2.986, 0.294, 22.464], [1.231, 6.839, 22.83], [6.541, 5.45, 16.986], [1.23, 1.591, 22.834], [9.8, 1.312, 18.726], [3.032, 6.744, 18.759], [6.927, 8.078, 17.149], [6.484, 0.296, 22.463], [2.987, 4.075, 21.072], [8.233, 2.96, 21.361], [8.287, 2.702, 19.228], [6.48, 4.076, 21.074], [2.986, 1.548, 20.881], [4.735, 9.646, 22.89], [2.772, 6.547, 15.442], [6.479, 6.799, 20.881], [2.837, 5.186, 16.969], [6.482, 9.327, 21.071], [1.164, 2.485, 19.098], [9.984, 6.797, 20.877], [8.233, 8.21, 21.361], [6.483, 5.544, 22.465], [1.084, 8.99, 16.953], [6.402, 4.817, 13.552], [10.059, 6.551, 18.777], [7.846, 6.918, 14.754], [6.443, 6.835, 18.785], [1.237, 4.397, 22.887], [2.986, 6.798, 20.88], [4.738, 1.589, 22.84], [4.746, 5.519, 18.761], [8.236, 6.836, 22.831], [3.085, 2.824, 14.919], [1.238, 3.92, 17.604], [9.985, 4.073, 21.072], [4.734, 8.208, 21.362], [1.236, 2.959, 21.36], [9.985, 5.545, 22.46], [0.821, 10.356, 15.48], [6.408, 1.413, 18.797], [4.847, 0.325, 18.487], [4.733, 2.958, 21.364], [6.483, 1.55, 20.88], [9.812, 2.56, 17.144], [4.742, 7.924, 19.287], [6.239, 7.878, 12.876], [8.487, 9.032, 17.808], [8.979, 9.487, 14.721], [7.86, 0.194, 18.313], [4.086, 1.267, 14.119], [4.936, 5.03, 14.3], [7.567, 8.692, 13.752], [6.51, 6.896, 15.892], [9.326, 1.543, 14.574], [7.549, 1.271, 13.933], [1.132, 7.507, 15.259], [7.988, 5.212, 14.023], [9.886, 2.96, 15.366], [9.712, 7.62, 15.112], [3.103, 2.603, 17.083], [4.824, 3.658, 15.472]]}, "run_times": ["melt and quench of 2 cells with the learned potential PET-MAD, 64 runs (162 atoms): 2,732 to 5,122 s each on 4 vCPUs (AMD EPYC, Intel Xeon).", "r²SCAN relaxation, 128 runs (162 atoms): 128 to 1,038 s each on 16 vCPUs (AMD EPYC, Intel Xeon).", "HSE06 single point, 4 runs (162 atoms): 562 to 957 s each on 16 vCPUs (AMD EPYC, Intel Xeon)."]}